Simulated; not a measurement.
{"formula": "MnF2", "space_group": "P4_2/nmc", "property": "relaxed structure and formation energy", "method": {"name": "r²SCAN+U (U = 1.7 eV on Mn)", "program": "dft", "known_error": "On oxides and halides with a U in our tests, it missed measured formation enthalpies by 0.03 eV per atom and volumes by 1% on average. Its competing phases and elements may have used any of our builds. Put on one zero, their energies agreed within 0.13 meV per atom in nine of ten, but about one magnetic run in fifty ended in another state."}, "notes": ["A learned potential took the relaxation's first steps, and DFT finished it. No distortion of lower symmetry was looked for, except any that an order of spins or orbitals brings, so the crystal may be unstable against one.", "The hull is built from a list of measured and predicted phases of these elements, in the same method. Most of those were relaxed by a learned potential and then loosely by DFT, which in a few left the potential's cell as it was.", "The energies of the metals with a U, and of O₂, F₂ and Cl₂, each have a shift that is fitted to measured formation enthalpies.", "In our tests on fluorides of Cr and Co, the method favoured the metal's higher valence by about 0.2 eV per metal atom, which bears on the energy above the hull.", "The formation energy is relative to Mn's fitted energy and F₂'s fitted energy.", "Its gap is called direct or indirect in the zone of the magnetic cell, which is twice as large as the crystal's primitive cell and folds its bands.", "In our tests on five chlorides and bromides, the gap in r²SCAN with a U was up to 1.5 eV too narrow. We have tested no fluoride, whose gap may be several eV too narrow.", "r²SCAN+U can choose the wrong magnetic order, or give one to a crystal that really has none."], "caution": "Some of these results are doubtful; see the notes after them.", "structure": {"origin_choice": 2, "cell": {"a": 3.662, "c": 5.238}, "sites": [["Mn", "2a", 0.75, 0.25, 0.75], ["F", "4d", 0.25, 0.25, 0.0369]], "relaxed_in": "r²SCAN+U (U = 1.7 eV on Mn)", "before_relaxation": {"source": "a calculated one from the Open Quantum Materials Database", "space_group": "P4_2/nmc", "origin_choice": 2, "cell": {"a": 3.596, "c": 5.263}, "sites": [["Mn", "2a", 0.75, 0.25, 0.75], ["F", "4d", 0.25, 0.25, 0.0399]]}}, "values": {"formation_energy_eV_per_atom": -2.928, "energy_above_hull_meV_per_atom": 25, "band_gap_eV": 4.06, "gap_is_direct": true, "least_direct_gap_eV": 4.06, "density_g_per_cm3": 4.39, "volume_Å3_per_atom": 11.71, "magnetic_order": "antiferromagnetic", "kind_of_order_is_decided_in_this_method": true, "net_moment_μB_per_formula_unit": 0.0, "dimensions_of_bonding": 3, "is_polar": false, "nearest_neighbours_Å": {"Mn–F": 2.14}, "neighbours": {"Mn": "8 F (4 at 2.14 and 4 at 2.37 Å) [MnF₈ cube]", "F": "4 Mn (2 at 2.14 and 2 at 2.37 Å)"}, "shortest_distances_of_other_pairs_Å": {"Mn–Mn": 3.66}, "lowest_mixture_of_other_formulas": [{"formula": "Mn7F16", "space_group": "R-3", "share_of_atoms": 0.958, "formation_energy_eV_per_atom": -2.863, "structure_is_from": "Alexandria"}, {"formula": "Mn", "share_of_atoms": 0.042}], "energy_above_that_mixture_meV_per_atom": -184}, "measured": ["Measured on MnF2 (rutile, P42/mnm): band gap 9.0 eV.", "Measured on MnF2 (rutile, P42/mnm): density 3.926 g/cm³ (293 K, bulk density).", "Measured on MnF2 (P42/mnm): density 3.98 g/cm³ (given as specific gravity).", "Measured on MnF2 (P42/mnm): formation enthalpy -855.1 kJ/mol, or -2.954 eV/atom (powder, 298.15 K, solid-state emf).", "Measured on MnF2 (P42/mnm): formation enthalpy -189 kcal/mol, or -2.73 eV/atom (single crystal, 298 K).", "Measured on MnF2 (P42/mnm): formation enthalpy -803 kJ/mol (298 K).", "Measured on MnF2 (P42/mnm): volume 13.11 Å³/atom (diffraction).", "Measured on MnF2 (P42/mnm): volume 13.10 Å³/atom (diffraction)."], "notes_on_the_results": {"notes": ["Through its 8 F, Mn shares edges with 12 Mn.", "The crystal lies 25 meV per atom above another structure of this formula, a measured one (COD 9007535) in space group P4_2/mnm. That structure has a formation energy of −2.953 eV per atom and 13.2 Å³ per atom, and is listed with 6 atoms in its primitive cell. On its own mesh of k-points, that structure's gap is 3.6 eV in r²SCAN+U (a full calculation may find another magnetic order, and a gap that differs by about 1 eV).", "The lowest calculated mixture of competing phases rests on the fitted energy of Mn, with which that metal's compounds are usually off by 0.1 eV for each of its atoms, and seldom by over 0.3. Alloys and other metal-rich compounds of Mn are left out in r²SCAN+U, and one of them might lower the mixture.", "Occupations of the d shells' natural orbitals, out of 1 for each spin, with U = 1.7 eV on Mn: Mn, majority 1.00 × 5 and minority 0.05 × 3, 0.02 × 2."]}, "run_times": {"relaxation_and_ground_state": ["The learned potential PET-OMat, first guess at the structure, which DFT may not use (6 atoms): 8 s on 4 vCPUs (Intel Xeon).", "r²SCAN+U single point, 16 runs (spin-polarised): from 5 s (6 atoms, 150 k-points, light settings) to 23 s (12 atoms, 256 k-points) on 4 vCPUs (Intel Xeon), summing to 2.3 min.", "r²SCAN+U relaxation (6 atoms, 108 k-points, spin-polarised, 7 steps): 21 s on 4 vCPUs (Intel Xeon).", "r²SCAN+U relaxation (12 atoms, 256 k-points, spin-polarised, 6 steps): 15 s on 16 vCPUs (AMD EPYC).", "r²SCAN+U single point with band energies (12 atoms, 256 k-points, bands at 75 k-points, spin-polarised): 16 s on 16 vCPUs (Intel Xeon).", "r²SCAN+U single point with band energies (12 atoms, 256 k-points, bands at 3 k-points, spin-polarised): 6 s on 4 vCPUs (AMD EPYC).", "Together these used 20 vCPU-minutes."]}}